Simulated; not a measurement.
{"fragment": "Cu(CF3C(O)CC(CF3)O)(cod)", "formula": "CuC13H12O2F6", "abbreviations": {"cod": "1,5-cyclooctadiene, C8H12"}, "face": "Cu(111)", "about": "Part of a network of reactions for the thermal atomic layer deposition of Cu on itself. The slab was cut from the crystal at rev-vdW-DF2's lattice (a = 3.608 Å), and is 6.2 Å thick, with its lowest 50% of atoms held. In rev-vdW-DF2's tests of this slab with Cl, CO and an adatom, a finer k-mesh than the energies' moved an energy of adsorption by up to 0.02 eV (1.4%), a wider cell (where the site was the same) by 0.03 eV (2.2%), and more held layers by 0.04 eV (3.0%), where the percentages are of those energies' mean size.", "method": "Plane-wave PAW DFT. rev-vdW-DF2 made the structures and vibrations, from starts that learned potentials proposed, and r²SCAN+rVV10, optB88-vdW and RPBE are single points on those structures. optB88-vdW is close kin to rev-vdW-DF2, so their agreement shows little, and RPBE has no dispersion, so it binds large fragments too weakly. A star marks what is adsorbed. Each fragment is alone in its cell on a clean face, where a film that grows is crowded and rough. Energies are electronic, with no zero-point energy unless they say so. The slab is Cu100, with its lowest 50 atoms held, in a cell of 1.41 nm² by 25 Å, with a dipole correction. Its k-mesh is 2×2 shifted for structures and 3×3 shifted for energies, which are extrapolated from a Gaussian smearing of 0.2 eV. Each energy had a search for lower electronic states. rev-vdW-DF2's also tested for a magnet, and the other methods have spin only where it found one. Free molecules and solids were relaxed in rev-vdW-DF2 too, in cells and meshes of their own, and each method has one cutoff for them and the slab. Atoms count as bonded within 1.22 times the sum of their covalent radii plus 0.1 Å, and hollows of different stacking aren't told apart. Wavenumbers are with the slab held still, so by the reduced mass the stretch of a bond to one of its atoms is too low, by up to about half where that atom is much the lighter.", "search": "The learned potential PET-MAD relaxed 112 starts, which were made by docking it at random sites. It then tried 96 changes to the lowest. Another learned potential relaxed 144 more starts. DFT relaxed 5 of the proposed structures.", "known_errors": ["Against 9 binding energies of H, O and small molecules on Ru, Rh and Ir, derived from measurements, the mean absolute error was 0.33 eV (29% of the mean size) in rev-vdW-DF2, 0.49 (43%) in r²SCAN+rVV10, 0.33 (29%) in optB88-vdW and 0.29 (25%) in RPBE. In rev-vdW-DF2, all of them were too strong. RPBE's error is mostly that of NH₃ and two alkanes, which it binds too weakly or not at all. In rev-vdW-DF2, 7 differences between them of over 0.2 eV (0.61 on average) were 25% off, and 100% had the right sign. So rev-vdW-DF2 missed our pass mark (0.2 eV and 25%, with differences under 50% off and 85% right in sign). Trends between faces are barely tested. No measured case had a halogen, a precursor or a large ligand, or was on Mo or a compound.", "In all 26 whole reactions that were checked against tabulated enthalpies (of metal halides, carbonyls and RuO₄), all four methods put the way from the gaseous precursor to the film too far uphill, by a mean 1.6 to 1.9 eV a molecule (47% to 57% of the mean size). Their spread doesn't show this error, and how it's shared among the steps is unknown.", "A random 75 early fragments were searched again, about three times as hard and from another seed. In rev-vdW-DF2 that found a state over 0.1 eV lower (3% of a mean formation energy) in 6 of them, by at most 0.8 eV. The larger ones among them had had about 50 to 65 starts on PET-MAD, where later ones have 112."], "first_starts_that_became_something_else_on_PET-MAD": {"Cu(cod)* + CF3C(O)CC(CF3)O*": 12}, "formation_energy_eV": {"reaction": "Cu(solid) + 13 CH4(g) + 2 H2O(g) + 6 HF(g) → Cu(CF3C(O)CC(CF3)O)(cod)* + 25 H2(g)", "rev-vdW-DF2": 17.44, "r²SCAN+rVV10": 18.63, "optB88-vdW": 16.79, "RPBE": 22.79, "range": "6.00 eV, 32% of their mean size (1.84 eV without RPBE)", "signs": "agree"}, "in_rev-vdW-DF2": {"bonded": "Cu to 3 Cu; C to 2 Cu; O to 1 Cu", "bonds_to_the_slab_Å": {"Cu1–Cu(s)": [2.47, 2.56, 2.68], "C24–Cu(s)": [2.05, 2.29], "O26–Cu(s)": [1.96]}, "own_bonds_Å": {"Cu1–C2": 2.25, "Cu1–C4": 2.23, "C2–C4": 1.37, "C4–C6": 1.51, "C6–C9": 1.55, "Cu1–C12": 2.33, "C9–C12": 1.5, "C12–C14": 1.36, "C14–C16": 1.5, "C2–C19": 1.5, "C16–C19": 1.55, "Cu1–O22": 2.2, "O22–C23": 1.26, "C23–C24": 1.44, "C24–C25": 1.4, "C25–O26": 1.28, "C25–C27": 1.54, "C27–F28": 1.35, "C27–F29": 1.36, "C27–F30": 1.35, "C23–C31": 1.56, "C31–F32": 1.36, "C31–F33": 1.35, "C31–F34": 1.35}, "bader_charge_e": -0.65, "bader_charges_e": {"Cu1": 0.42, "C2": -0.09, "C4": -0.08, "C6": 0.05, "C9": 0.04, "C12": -0.08, "C14": -0.08, "C16": 0.05, "C19": 0.04, "O22": -1.11, "C23": 0.86, "C24": -0.31, "C25": 0.78, "O26": -1.1, "C27": 1.72, "F28": -0.62, "F29": -0.63, "F30": -0.62, "C31": 1.74, "F32": -0.64, "F33": -0.62, "F34": -0.64}, "work_function_eV": {"clean": 5.04, "with_it": 4.55}, "d_band_centre_of_the_bonded_atoms_when_clean_eV": -2.45, "largest_move_of_a_slab_atom_Å": 0.18, "wavenumbers_cm-1": "27 29 39 45 59 61 63 67 78 79 82 90 99 104 123 131 141 153 157 173 192 218 233 258 263 275 289 294 342 363 400 411 469 478 480 495 497 498 546 571 617 636 662 684 689 712 716 741 747 807 817 826 842 849 890 944 958 971 978 1003 1037 1056 1057 1073 1076 1092 1123 1139 1149 1165 1173 1216 1222 1226 1241 1288 1298 1304 1324 1335 1368 1376 1399 1423 1436 1442 1464 1477 1562 1588 2866 2917 2918 2953 2964 2976 2991 2996 3002 3018 3026 3075", "structure_Å": "Cu1 0.00 0.00 2.10; C2 -1.18 -1.55 3.21; H3 -1.10 -2.39 2.51; C4 -0.07 -1.26 3.95; H5 0.83 -1.85 3.75; C6 -0.04 -0.37 5.17; H7 0.77 -0.72 5.83; H8 -0.97 -0.50 5.73; C9 0.20 1.14 4.89; H10 -0.14 1.72 5.77; H11 1.28 1.32 4.81; C12 -0.45 1.68 3.65; H13 0.10 2.47 3.12; C14 -1.70 1.39 3.20; H15 -2.07 1.96 2.34; C16 -2.68 0.46 3.86; H17 -2.58 0.53 4.95; H18 -3.70 0.81 3.62; C19 -2.57 -1.02 3.41; H20 -3.11 -1.66 4.12; H21 -3.11 -1.13 2.45; O22 2.07 0.57 2.59; C23 3.09 -0.17 2.63; C24 3.27 -1.40 1.91; C25 3.53 -2.63 2.53; O26 3.71 -3.76 1.95; C27 3.51 -2.84 4.06; F28 4.73 -3.20 4.52; F29 3.13 -1.73 4.76; F30 2.64 -3.82 4.39; C31 4.25 0.46 3.45; F32 4.73 1.57 2.82; F33 3.83 0.86 4.67; F34 5.30 -0.38 3.63; Cu(s) -0.32 -1.48 0.04; Cu(s) -1.57 0.71 0.06; Cu(s) 0.96 0.76 -0.04; Cu(s) 2.20 -1.48 0.16; Cu(s) 4.72 -1.41 0.14; Cu(s) 3.52 -3.78 0.01"}, "doubts": ["Some of these results are doubtful; see the notes after them."], "notes_on_the_results": {"doubts": ["In DFT 4 of its 5 starts didn't stay whole, and the lowest of those became Cu(cod)* + CF3C(O)CC(CF3)O*, so this minimum may be a high and short-lived one, whose energy is no guide to how strongly the face binds it."]}, "run_times": ["a search for a fragment's poses with the learned potential PET-MAD (134 atoms): 2,498 s on 16 vCPUs (Intel Xeon).", "relaxations with a learned potential, and not DFT (134 atoms): 49 s on one shared H100.", "rev-vdW-DF2 relaxation of a slab, 6 runs (100 to 134 atoms): 52 to 1,202 s each on 16 vCPUs (AMD EPYC, Intel Xeon).", "rev-vdW-DF2 single point on a slab, with a search for lower electronic states, 2 runs (100 atoms): 39 to 812 s each on 16 vCPUs (AMD EPYC, Intel Xeon).", "r²SCAN+rVV10 single point on a slab, with a search for lower electronic states, 2 runs (100 to 134 atoms): 264 to 420 s each on 16 vCPUs (AMD EPYC).", "optB88-vdW single point on a slab, with a search for lower electronic states, 2 runs (100 to 134 atoms): 194 to 279 s each on 16 vCPUs (Intel Xeon).", "RPBE single point on a slab, with a search for lower electronic states, 2 runs (100 to 134 atoms): 81 to 118 s each on 16 vCPUs (AMD EPYC, Intel Xeon).", "a run of the DFT code that needed more memory (134 atoms): 941 s on 16 vCPUs (Intel Xeon).", "rev-vdW-DF2 single point on a slab, with a search for lower electronic states (134 atoms): 707 s on 32 vCPUs (Intel Xeon).", "rev-vdW-DF2 force constants of an adsorbate by finite differences in the DFT code, 6 runs (134 atoms): 988 to 3,801 s each on 16 vCPUs (AMD EPYC, Intel Xeon)."]}